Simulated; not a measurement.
{"formula": "CmAs", "space_group": "Fm-3m", "property": "plasma frequency and Fermi velocity", "method": {"name": "r²SCAN+rVV10", "program": "The DFT code and BoltzTraP2 26.3.1", "known_error": "In our tests on 28 metals, its plasma frequencies missed the measured ones by 13% in the median and were mostly too high, most of all in the magnets Fe and FeSn, at 1.7 and 2.6 times the measured."}, "notes": ["BoltzTraP2 interpolated the bands from 816 irreducible k-points. The sums over the Fermi surface are at 300 K, without spin–orbit coupling. The plasma frequency is Drude's, unscreened. All electrons are taken to have one mean free path λ, which isn't calculated. Correlations that make electrons heavier are left out.", "In reality an actinide's 5f bands are much changed by spin–orbit coupling and by correlation, which are left out, so these figures are only a rough guide wherever those bands reach the Fermi level.", "These are the figures of the magnetic order that is given, and can change much with that order.", "The remaining notes are on the crystal's structure and ground state.", "Nearly all the compounds of Cm from which the hull is built are copies of like elements' compounds, so a missing competing phase is likelier than usual."], "caution": "The crystal's structure or ground state is in some doubt; see the notes after the results.", "structure": {"cell": {"a": 5.908}, "sites": [["Cm", "4a", 0, 0, 0], ["As", "4b", 0.5, 0.5, 0.5]], "relaxed_in": "r²SCAN+rVV10", "starting_structure": "a measured one from the Crystallography Open Database"}, "values": {"plasma_frequency_eV": 2.09, "rms_fermi_velocity_1e5_m_per_s": 7.13, "resistivity_times_mean_free_path_1e-16_ohm_m2": 84.7, "spin_polarisation_of_current_percent": 95}, "ground_state": {"method": "r²SCAN+rVV10", "program": "dft", "energy_above_hull_meV_per_atom": 0, "magnetic_order": "ferromagnetic"}, "notes_on_the_results": {"notes": ["The mean plasma frequency is 2.07 eV for the majority spin and 0.32 eV for the minority spin, which add in squares. In these sums the two spins have 0.07 and 0.01 states per eV and atom, with root-mean-square velocities of 7.71 and 2.67 × 10⁵ m/s. With one relaxation time, the current's spin polarisation is 95%, in favour of the majority spin.", "The remaining notes are on the crystal's structure and ground state.", "r²SCAN+rVV10 can choose the wrong magnetic order in a metal."]}, "run_times": {"this_property": ["r²SCAN+rVV10 single point with band energies, 6 runs (2 atoms, 16×16×16 k-mesh, spin-polarised): from 19 s (bands at 56 k-points) to 29 s (bands at 320 k-points) on 4 vCPUs (AMD EPYC), summing to 2.5 min.", "r²SCAN+rVV10 single point with band energies (2 atoms, 16×16×16 k-mesh, bands at 816 k-points, spin-polarised): 10 s on 16 vCPUs (AMD EPYC).", "BoltzTraP2, band interpolation and Boltzmann transport, 4 runs (2 atoms, 5 bands): from 7 s (56 irreducible k-points) to 15 s (816 irreducible k-points) on 4 vCPUs (AMD EPYC), summing to 38 s.", "Together these used 15 vCPU-minutes."]}}